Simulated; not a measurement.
{"formula": "Sc4O", "space_group": "Cmce", "property": "surface energy and work function", "of": {"face": "(0 0 1)", "termination": "half a plane of O, with Sc at 1.16 Å beneath it as cut"}, "method": {"name": "r²SCAN on a slab", "program": "dft", "known_error": "In our r²SCAN tests on four faces of Fe and Ni, work functions were 0.25 to 1.0 eV too low, and Fe's mean surface energy matched measurement; other magnets' are untested."}, "notes": ["The slab was started in the crystal's magnetic order, and no other was tried at the face.", "The surface stress is rough: in our test on one face of a metal, it went from 0.8 to 1.9 N/m with the mesh and the thickness.", "The cut leaves half of one plane on each side, and a face that ends in a whole plane can have very different values.", "The cut breaks 32.9 Sc–Sc (3.10 to 3.43 Å) and 8.2 Sc–O (2.23 to 2.24 Å) bonds per nm², for the two new faces together.", "The slab is bare and stoichiometric. A learned potential (PET-OMat) chose its cut and starting positions, from which r²SCAN relaxed it. A reconstruction may have been missed, and no other thickness was tried.", "The remaining notes are on the crystal's structure and ground state.", "r²SCAN can give a metal moments that are too large, or that the real one lacks, and can choose the wrong order."], "caution": "The crystal's structure or ground state is in some doubt; see the notes after the results.", "values": {"surface_energy_J_per_m2": 1.36, "work_function_eV": 3.72, "tensile_surface_stress_averaged_over_directions_N_per_m": 0.3, "outer_atoms_move_out_from_slab_middle_A": {"O": -0.32}}, "structure": {"cell": {"a": 6.4, "b": 11.4, "c": 5.305}, "sites": [["Sc", "8e", 0.25, 0.0706, 0.25], ["Sc", "8f", 0, 0.1681, 0.7818], ["O", "4a", 0, 0, 0]], "relaxed_in": "r²SCAN", "starting_structure": "a calculated one from the Alexandria database", "slab": {"atoms": 40, "thickness_A": 10.6, "surface_cell": {"a": 6.54, "b": 11.16, "gamma": 88.6}}}, "ground_state": {"method": "r²SCAN", "program": "dft", "energy_above_hull_meV_per_atom": 20, "magnetic_order": "ferromagnetic", "kind_of_order_is_decided_in_this_method": false}, "notes_on_the_results": {"notes": ["Another cut of this face gives 1.35 J/m², as the mean of its two sides.", "The remaining notes are on the crystal's structure and ground state.", "The magnetic order is undecided, since the lowest states are too close to rank with confidence."]}, "run_times": {"this_property": ["The learned potential PET-OMat, first guess at the structure, which DFT may not use (10 atoms): 7 s on 4 vCPUs (AMD EPYC).", "The learned potential PET-OMat, screening and relaxations of candidate slabs, 4 runs (at most 96 atoms): from 30 s (1 face) to 2.1 min (12 faces) on 16 vCPUs, summing to 4.2 min.", "r²SCAN relaxation in a fixed cell, 5 runs (spin-polarised, cell with vacuum): from 56 s (20 atoms, 42 k-points, 5 steps) to 7.3 min (40 atoms, 24 k-points, 6 steps) on 16 vCPUs (AMD EPYC), summing to 20 min.", "r²SCAN single point, 10 runs (spin-polarised): from 34 s (10 atoms, 1,053 k-points) to 7.3 min (40 atoms, 55 k-points, cell with vacuum) on 16 vCPUs (AMD EPYC), summing to 30 min.", "Together these used 14 vCPU-hours.", "These runs were for 5 cuts of its faces together."]}}